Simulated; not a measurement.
{"formula": "SrSF", "space_group": "Cmce", "property": "point defect", "of": {"defect": "Sr vacancy"}, "method": {"name": "r²SCAN supercell at one k-point, searched from several starting structures in PBEsol, corrected for its size, and set against HSE06's band edges", "program": "VASP 6.6.1, with our DFT code for the band edges and the permittivity, and pydefect 0.10.1 for the correction"}, "notes": ["Charges from +2 to −2 were calculated, in a supercell of 72 atoms whose images lie 12.1 Å apart. There, at one mean-value k-point, away from Γ, VASP relaxed 13 defect structures with PBEsol, and then, with r²SCAN, the best at each charge that the defect held. A relaxation stops, often at its first step in the second functional, once it is predicted to gain under 4 meV more in the first or 8 meV in the second, and that gain is counted. One that runs out of steps may have up to 50 meV left. The size correction (after Kumagai and Oba) uses a static permittivity of 8.3 to 8.6 by axis.", "The remaining notes are on the crystal's structure and ground state.", "The gap in r²SCAN is typically 20 to 30% too narrow, by our tests."], "caution": "Some of these results are doubtful; see the notes after them.", "structure": {"cell": {"a": 13.201, "b": 6.047, "c": 6.042}, "sites": [["Sr", "8d", 0.1489, 0, 0], ["S", "8f", 0, 0.1234, 0.3766], ["F", "8e", 0.25, 0.2573, 0.25]], "relaxed_in": "r²SCAN", "starting_structure": "a calculated one from the Alexandria database"}, "values": {"stable_charges": null, "transition_levels": null, "formation_energy_with_fermi_level_at_valence_band_top_eV": null, "formation_energy_with_fermi_level_in_mid_gap_eV": null}, "ground_state": {"method": "r²SCAN", "program": "our DFT code", "energy_above_hull_meV_per_atom": 13, "magnetic_order": "none"}, "notes_on_the_results": {"notes": ["The band edges are HSE06's, by our DFT code, 2.7 eV apart. Aligned by the mean electrostatic potential, HSE06's valence-band top lies 0.39 eV below r²SCAN's, and its conduction-band bottom 0.31 eV above r²SCAN's, whose gap is 2.02 eV with the supercell's settings. Unless it is said below, a deep level stays put while those edges move, so its depth changes by that edge's shift.", "The defect's levels aren't settled, since at a charge of +2 a run didn't finish or didn't settle.", "The study goes on without counting those runs of the defect, so none of the numbers below is settled. That leaves no calculated state at a charge of +2, though one there may be stable. It may lie far lower, so any formation energy below may be far too high, and any charge beyond those that were calculated is a guess. As the Fermi level rises through the gap, the defect's charge goes from 0 to −1, then −2. (0/−1) isn't settled: at a charge of −1, its hole might trap itself in so polar a crystal, and no distortion that would trap it was calculated. The charge of 0 may not be stable at all, since the state at a charge of −1 may lie lower. (−1/−2) isn't settled: at a charge of −1, its hole might trap itself in so polar a crystal, and no distortion that would trap it was calculated. At a charge of 0 the hole has a wide orbital made of the band's own states, so that hole's energy is counted from the valence-band top, and moves with it from r²SCAN to HSE06.", "At a charge of 0, its 4 nearest F (at first 2.49 to 2.55 Å away) move about 0.35 Å outwards. At a charge of −2, its 4 nearest F (at first 2.49 to 2.55 Å away) move about 0.35 Å outwards.", "Formation energy, not settled: −0.56 eV with the Fermi level in mid-gap (1.89 eV at the valence-band top and −3.28 eV at the conduction-band bottom), under the conditions of growth that favour the defect most, with a chemical potential, counted from the element at 0 K, of −4.93 eV for Sr, in equilibrium with elemental S and solid SrS from the Materials Project. Where the energy is below zero, the defect would form until it had moved the Fermi level. These energies put the crystal 13 meV per atom above its competing phases of other formulas, which is within the functional's error, so it is taken as level with them, which narrows the chemical potentials' range or fixes them.", "At a charge of +2 at least one starting structure didn't settle, or rearranged the whole cell, and is left out.", "These further numbers aren't settled. A state at a charge of −1 isn't counted, since a carrier might trap itself more deeply. If it is counted, then by r²SCAN's own states, at 0, −1 and −2, (−1/−2) lies 0.35 eV above the valence-band top. A carrier in a wide orbital is counted from its band edge there, and moves with it from r²SCAN to HSE06. The energy of so spread a hole depends on the cell. At its one k-point, the perfect crystal's highest filled level lies 0.29 eV below the valence-band top."], "on_the_method": {"known_error": "This sort of defect wasn't checked systematically, but donors' levels deeper than 0.1 eV were 0.4 eV from measured ones on average, and anion vacancies' 0.6 eV; formation energies were 0.5 eV off for Schottky and Frenkel pairs, nearly all in halides, and a like calculation of neutral oxygen vacancies was 0.8 eV off."}}, "run_times": {"this_property": ["Our DFT code, r²SCAN single point (12 atoms, 36 k-points): 10 s on 4 vCPUs (Intel Xeon Platinum 8259CL).", "Our DFT code, HSE06 single point with band energies (12 atoms, 36 k-points, bands at 3 k-points): 50 s on 16 vCPUs (AMD EPYC).", "Our DFT code, r²SCAN single point with band energies (12 atoms, 90 k-points, bands at 4 k-points): 10 s on 4 vCPUs (AMD EPYC).", "Our DFT code, r²SCAN DFPT Γ-point phonons, permittivity and Born charges with their ground state (12 atoms, 64 k-points, further k-points of its own for the field's response): 41 s on 16 vCPUs (AMD EPYC).", "pydefect, finite-size charge corrections, 11 runs: 2 to 3 s each on 4 vCPUs (AMD EPYC), summing to 29 s.", "Its runs, timed or not, include those on the perfect crystal, and any on an element, but not those behind its hull of competing phases."]}}